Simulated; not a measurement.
{"formula": "Ba2MgBi2", "space_group": "Cmc2_1", "property": "point defect", "of": {"defect": "Ba on Mg's site"}, "method": {"name": "r²SCAN+rVV10 supercell at one k-point, searched from several starting structures in PBEsol, corrected for its size, and set against HSE06's band edges", "program": "VASP 6.6.1, with our DFT code for the band edges and the permittivity, and pydefect 0.10.1 for the correction"}, "notes": ["Charges from +2 to −2 were calculated, in a supercell of 50 atoms whose images lie 12.9 Å apart. There, at one mean-value k-point, away from Γ, VASP relaxed 15 defect structures with PBEsol, and then, with r²SCAN+rVV10, the best at each charge that the defect held. A relaxation stops, often at its first step in the second functional, once it is predicted to gain under 4 meV more in the first or 8 meV in the second, and that gain is counted. One that runs out of steps may have up to 50 meV left. The size correction (after Kumagai and Oba) uses a static permittivity of 16.1 to 16.4 by axis.", "An electron that might trap itself beside it wasn't sought. Only the nearest neighbours are listed, so longer bonds may be left out.", "The remaining notes are on the crystal's structure and ground state.", "The ground state's two gaps alone don't show whether spin–orbit coupling has inverted the bands.", "Without spin–orbit coupling, the gap in r²SCAN+rVV10 of a compound of Pb, Bi or Po can be far wider than the real one, as it is in PbTe and Bi₂Te₃.", "With spin–orbit coupling a gap in r²SCAN+rVV10 is usually too narrow, unless the bands are inverted, so it needn't be nearer the real one than the gap without."], "caution": "Some of these results are doubtful; see the notes after them.", "structure": {"cell": {"a": 4.996, "b": 18.659, "c": 8.538}, "sites": [["Ba", "4a", 0, 0.0325, 0], ["Ba", "4a", 0, 0.205, 0.3254], ["Mg", "4a", 0, 0.4076, 0.148], ["Bi", "4a", 0, 0.1686, 0.7278], ["Bi", "4a", 0, 0.4372, 0.7929]], "relaxed_in": "r²SCAN+rVV10", "starting_structure": "a calculated one from the Open Quantum Materials Database"}, "values": {"host_band_gap_eV": 0.95, "stable_charges": [0], "transition_levels": [], "formation_energy_with_fermi_level_at_valence_band_top_eV": {"0": 1.09}, "formation_energy_with_fermi_level_in_mid_gap_eV": 1.09, "growth_for_these_energies": {"favours_the_defect": "most", "chemical_potentials_from_elements_at_0_K_eV": {"Ba": -0.77, "Mg": 0.0}, "in_equilibrium_with": ["solid Ba₃Bi₂ (structure by analogy)"]}, "opposite_growth": {"chemical_potentials_from_elements_at_0_K_eV": {"Ba": -1.15, "Mg": 0.0}, "in_equilibrium_with": ["solid BaMg₂Bi₂ from the Materials Project"], "adds_to_formation_energy_eV": 0.38}}, "ground_state": {"method": "r²SCAN+rVV10", "program": "our DFT code", "energy_above_hull_meV_per_atom": 0, "magnetic_order": "none"}, "notes_on_the_results": {"notes": ["Aligned by the mean electrostatic potential, HSE06's valence-band top lies 0.16 eV below r²SCAN+rVV10's, and its conduction-band bottom level with r²SCAN+rVV10's, whose gap is 0.79 eV with the supercell's settings. These values leave out spin–orbit coupling, which narrows the ground state's gap by 0.42 eV. Unless it is said below, a deep level stays put while those edges move, so its depth changes by that edge's shift.", "The defect is neutral at every Fermi level, with no level in the gap.", "At a charge of 0, it has 4 Bi at 3.29 to 3.39 Å and 2 Ba at 3.74 Å, where Mg had 4 Bi at 2.95 to 3.15 Å and 2 Ba at 3.64 Å.", "Another form of this crystal is 3 meV per atom lower, so this one may be unstable to a distortion that this supercell can't hold."], "on_the_method": {"known_error": "This sort of defect wasn't checked systematically, but donors' levels deeper than 0.1 eV were 0.4 eV from measured ones on average, and anion vacancies' 0.6 eV; formation energies were 0.5 eV off for Schottky and Frenkel pairs, nearly all in halides, and a like calculation of neutral oxygen vacancies was 0.8 eV off."}}, "run_times": {"this_property": ["Our DFT code, r²SCAN single point, 2 runs (10 atoms): 17 s (24 k-points) and 34 s (144 k-points) on 4 vCPUs (AMD EPYC).", "Our DFT code, r²SCAN single point with band energies (10 atoms, 60 k-points, bands at 102 k-points): 25 s on 16 vCPUs (AMD EPYC).", "Our DFT code, r²SCAN single point with band energies (10 atoms, 60 k-points, bands at 11 k-points): 23 s on 4 vCPUs (AMD EPYC).", "Our DFT code, HSE06 single point with band energies (10 atoms, 48 k-points, bands at 2 k-points): 2.0 min on 32 vCPUs (AMD EPYC).", "Our DFT code, r²SCAN single point with band energies (10 atoms, 48 k-points, bands at 4 k-points): 14 s on 4 vCPUs (Intel Xeon).", "Our DFT code, r²SCAN DFPT Γ-point phonons, permittivity and Born charges with their ground state (10 atoms, 60 k-points, 540-point k-mesh for the density and further k-points of its own for the field's response): 3.2 min on 16 vCPUs (AMD EPYC).", "pydefect, finite-size charge corrections, 12 runs: 2 to 3 s each on 4 vCPUs, summing to 28 s.", "Its runs, timed or not, include those on the perfect crystal, and any on an element, but not those behind its hull of competing phases."]}}